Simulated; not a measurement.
{"defect": "interstitial O", "place": "4.8 Å into the amorphous SiO₂ from interface 1, Si(110) under SiO₂", "stack": "SiO₂ on Si(110)", "series": ["interstitial O in a stack of SiO₂ on Si(110), by its depth at interface 2, Si(110) under SiO₂"], "model": "The clean cell has 231 atoms and is 10.9 × 11.5 Å in the plane. It repeats 19 Å of Si and 12 Å of amorphous SiO₂, with no vacuum. In the plane the Si has r²SCAN's lattice constant (a = 5.444 Å). The film is one small, fully bonded network of about 2.3 g/cm³, which stands in for the glass. The channel's atoms with one, two and three bonds to O number 10, 1 and 0 at interface 1, and 10, 0 and 0 at interface 2. The cell is one of 48 networks that were annealed by switching bonds under a model of springs, with six H atoms on chosen sorts of site. The learned potential PET-MAD relaxed the lowest, and r²SCAN chose among eight for a low energy, a clean gap, a small field in the channel and a usual density. The cell was aged until 47 anneals and pushes with PET-MAD proposed nothing that r²SCAN put 0.01 eV lower. r²SCAN then relaxed its atoms and its period. A real interface has many local structures, and this is only one.", "method": "Plane-wave PAW DFT in our DFT code, with waves that fade out about a cutoff of 510 eV and end at 561, the one k-point (¼, ¼, ¼) and 0.01 eV of Gaussian smearing. The meta-GGA r²SCAN and the screened hybrid HSE06 each relaxed all the atoms, at a fixed lattice. The learned potential PET-MAD, which knows no charge, relaxed 135 starts near this site and proposed 30 forms. Rough neutral single points, and then the relaxed states' orbitals, suggested which charges could be stable with the Fermi level between about -1.6 and 2.7 eV on HSE06's scale below. No charge past ±4 was tried, nor past ±2 in a cell that differs from the clean one only by an O atom or an added H. r²SCAN relaxed the likeliest forms, and some that were built by rule, with the charge +1, 0, −1 or −2. In each charge that it held, it also relaxed any new form among the lowest two that another learned potential found from those forms and 32 or more distortions. That search had two rounds, whose starts and forms are counted together, repeats included. The second had more and other distortions, and handed up to twice as many forms to r²SCAN. Where the added atom had taken a like atom's site, the atoms were numbered anew so that the interstitial comes last, if that centred the model of the images better or let a lower form at the same place count. HSE06 relaxed the lowest of them and further starts, with the charge +1, 0, −1 or −2. Each charge's lowest state was then solved again, in every functional, with a free spin and a search for lower electronic states. A charge counts only if it stays at the defect. Its periodic images are removed by this study's own solution of Komsa and Pasquarello's model, with a Gaussian charge and a fitted dipole between layers of calculated permittivity, lined up at the far atoms. As a check, HSE06 relaxed each state again in a cell of twice the area, without that search. A layer's band edges are calculated apart, in the same functional on a k-mesh, and lined up by the potential at its inner atoms. They are the bulk material's, and lack a thin layer's confinement, though a monolayer's are those of the lone sheet. A crystal's have r²SCAN's shift from spin–orbit coupling, which nothing else has, and a glass's lie in the tails of its bands. No energy has vibrations or temperature.", "known_errors": "Against 10 measured levels of dangling bonds at Si and SiC under SiO₂, HSE06 was 0.58 eV off on average (28% of the gap). That failed our check, as it did no better between like cases than predicting no change. On Si its +1/0 levels were on average 0.31 eV too low (28%), and its 0/−1 levels 0.13 eV too high (12%). On SiC those of a C adatom over a second-layer C, which may not be the measured centre, were 2.01 eV too high (62%). Against 46 measured levels of main-group defects in bulk crystals, placed in the middle of such stacks' channels, HSE06 gave a value for 43, and was 0.13 eV off on average (7% of the gap). That missed our marks, but beat predicting no change between like cases. Against 24 measured levels of transition metals placed likewise, HSE06 was 0.18 eV off on average (13% of the gap). That passed our check. Against 9 measured levels in insulators, which are less surely assigned, HSE06 gave a value for 7, and was 0.54 eV off on average (8% of the insulator's calculated gap), mostly too low. That missed our marks, but beat predicting no change between like cases. Against 36 measured valence offsets at insulators, HSE06 was 0.73 eV off on average (36% of their size), mostly too low. That missed our marks, but beat predicting no change between like cases. HSE06's isotropic hyperfine couplings were a median of 22% from 9 measured ones. That missed our marks, but beat predicting no change between like cases. This stack's HSE06 barrier for holes from Si into amorphous SiO₂, as a mean over its interfaces, is 0.91 eV (20%) under the median of 4 laboratories' measurements. This stack's HSE06 barrier for electrons from the valence edge of Si into amorphous SiO₂, as a mean over its interfaces, is 0.33 eV (8%) under the median of 2 laboratories' measurements. A 4×4 k-mesh moved r²SCAN's formation energies of seven defects by up to 0.03 eV (about 1%) in a stack on Si that is 12 Å wide, and a Si vacancy's by 0.18 eV (about 5%) in one of 11 Å. The search for forms had one round unless the method says two, and it can miss a lower one, above all in a glass. After one round, a harder search put some charge over 0.1 eV lower in r²SCAN in 18 of 70 random defects, by 0.55 eV on average (19% of those formation energies) and up to 1.3. After two, a third round did so in 8 of 50 others, by 0.47 eV on average (23% of those formation energies) and up to 1.0. A state with fewer than two unpaired electrons had our DFT code's light search for lower electronic states, and its standard one lowered none of 180 such states. In 139 defects, VASP's r²SCAN levels on the same structures differed by 0.02 eV on average (0.8% of the first layer's HSE06 gap).", "notes": ["In HSE06's charge 0 one of the stack's own H atoms has left its bond (O128–H129), which makes another defect. Its energy and levels include that reaction.", "In HSE06's charge 0 the added atom has displaced one of the stack's own, which leaves O225 as the interstitial. ", "The defect may have further levels in its own layer's wider gap, since a charge whose orbital lies in the bands of Si can't be kept on it here.", "In charge −1 it lies 2.9 Å into the amorphous SiO₂ from interface 2, Si(110) under SiO₂.", "In charge −2 it lies 1.4 Å into the amorphous SiO₂ from interface 2, Si(110) under SiO₂.", "At a level outside the gap of Si, one of the two charges would in time give its carrier to those bands. It stays at the defect here, since this thin cell's gap is wider or its own atoms hold it."], "conventions": "Edges, levels and orbitals count from each functional's own valence edge of Si, where that layer comes nearest to the defect. A formation energy has the Fermi level there, and exchanges atoms with O₂ molecules. Atoms keep their numbers in the clean stack. The near atoms' places count from the defect's centre, with z across the layers. Each is at its periodic image nearest that, so a bond may cross the cell's edge. An IAO charge is an atom's charge in our DFT code's intrinsic atomic orbitals. A distortion includes any shift of whole layers against each other, which so small a cell can exaggerate.", "band_edges_eV": {"r²SCAN": {"Si": {"valence": 0.0, "conduction": 0.76}, "amorphous SiO₂": {"valence": -3.01, "conduction": 3.35}}, "G₀W₀ from HSE06, in the bulk crystal, on HSE06's scale, with no like correction to the defect's levels": {"known_error": "G₀W₀'s edges aren't shown to be better than the hybrids'. It has no vertex terms or vibrations, its gap of Si is 1.41 eV, or 26% over the 1.12 measured at room temperature, and a start from r²SCAN made seven crystals' gaps 6 to 15% narrower.", "Si": {"valence": -0.55, "conduction": 0.86}}}, "charge_transition_levels": [{"charges": "0/−1", "against Si": {"in the gap": ["HSE06", "HISS", "TASK", "r²SCAN"]}}, {"charges": "0/−2", "eV": {"r²SCAN": -0.1}, "against Si": {"in the gap": ["HSE06", "HISS"], "under the valence edge": ["TASK", "r²SCAN"]}}, {"charges": "−1/−2", "against Si": {"under the valence edge": ["HSE06", "HISS", "TASK", "r²SCAN"]}}], "charge_states": [{"charge": "0", "formation_energy_eV": {"r²SCAN": 1.24}, "higher_forms_without_the_electronic_search": {"r²SCAN": [{"eV_higher": 0.14, "net_spin_moment_mu_B": 0, "new_bonds_angstrom": {"O128–O225": 1.46, "H129–O225": 0.97, "Si133–O232": 1.62, "Si134–O232": 1.62}, "broken_bonds_angstrom": {"O128–H129": 1.89, "Si133–O225": 3.83, "Si134–O225": 2.86}}, {"net_spin_moment_mu_B": 0, "new_bonds_angstrom": {"Si133–O232": 1.67, "O225–O232": 1.47}, "broken_bonds_angstrom": {"Si133–O225": 2.64}}, {"eV_higher": 0.63, "net_spin_moment_mu_B": 0, "new_bonds_angstrom": {"Si133–O232": 1.68, "O225–O232": 1.46}, "broken_bonds_angstrom": {"Si133–O225": 2.42}}, {"eV_higher": 0.67, "net_spin_moment_mu_B": 0, "new_bonds_angstrom": {"Si126–O232": 1.66, "O204–O232": 1.48}, "broken_bonds_angstrom": {"Si126–O204": 2.51}}, {"eV_higher": 0.73, "net_spin_moment_mu_B": 0, "new_bonds_angstrom": {"Si134–O232": 1.66, "O225–O232": 1.45}, "broken_bonds_angstrom": {"Si134–O225": 2.52}}, {"eV_higher": 0.87, "net_spin_moment_mu_B": 0, "new_bonds_angstrom": {"Si133–O232": 1.65, "O168–O232": 1.46}, "broken_bonds_angstrom": {"Si133–O168": 2.57}}]}}, {"charge": "−1"}, {"charge": "−2", "formation_energy_eV": {"r²SCAN": 1.04}, "higher_forms_without_the_electronic_search": {"r²SCAN": [{"eV_higher": 0.59, "net_spin_moment_mu_B": 0, "new_bonds_angstrom": {"Si133–O232": 1.63, "Si134–O232": 1.64, "Si139–O224": 1.82, "Si148–O225": 1.76}, "broken_bonds_angstrom": {"Si133–O224": 3.79, "Si134–O225": 2.74}}, {"eV_higher": 0.82, "net_spin_moment_mu_B": 0, "new_bonds_angstrom": {"Si134–O232": 1.71, "Si149–O232": 1.74}}, {"eV_higher": 1.1, "net_spin_moment_mu_B": 0, "new_bonds_angstrom": {"H129–O232": 1.06, "Si130–O232": 1.87, "Si133–O232": 1.74}, "broken_bonds_angstrom": {"O128–H129": 1.47}}]}}], "charges_tried_and_not_held": {"r²SCAN": {"+1": "a hole lay in the stack's own filled states, wholly or in part"}}, "agreement_of_the_functionals": {"formation_energies_of_one_sign": "3 of 3"}, "run_times": ["r²SCAN relaxation in our DFT code (231 atoms): 48 s on 16 vCPUs (AMD EPYC).", "search of the defect's forms with the learned potential PET-MAD, 2 runs (232 atoms): 339 to 851 s each on 16 vCPUs (Intel Xeon).", "r²SCAN single point with a search for lower states in our DFT code (231 atoms): 91 s on 16 vCPUs (AMD EPYC).", "r²SCAN rough single points on the proposed forms in our DFT code, 8 runs (232 atoms): 60 to 141 s each on 16 vCPUs (AMD EPYC 9755).", "r²SCAN relaxation in our DFT code, 27 runs (231 to 232 atoms): 10 to 35 s each on one H100.", "relaxations with a learned potential, and not DFT, 5 runs (232 atoms): 9 to 22 s each on one shared H100.", "r²SCAN single point with a search for lower states in our DFT code, 7 runs (232 atoms): 10 to 22 s each on one H100.", "HSE06 relaxation in our DFT code (231 atoms): 241 s on 16 vCPUs (AMD EPYC).", "HSE06 single point with a search for lower states in our DFT code, 8 runs (231 to 232 atoms): 29 to 130 s each on one H100.", "HSE06 relaxation in our DFT code, 7 runs (232 to 463 atoms): 15 to 80 s each on one H100.", "HISS single point with a search for lower states in our DFT code, 4 runs (231 to 232 atoms): 45 to 59 s each on one H100.", "TASK single point with a search for lower states in our DFT code, 3 runs (232 atoms): 11 to 20 s each on one H100.", "TASK single point with a search for lower states in our DFT code (231 atoms): 85 s on 16 vCPUs (AMD EPYC).", "HSE06 relaxation in our DFT code (462 atoms): 34 s on one H200."]}